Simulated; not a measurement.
{"formula": "Ca2Au7Sn", "space_group": "P-4m2", "property": "Mössbauer parameters", "of": {"nucleus": "197Au"}, "method": {"name": "r²SCAN", "program": "dft", "known_error": "Those of linear gold(I) were 11 to 38% too small, and those of square-planar gold(III) up to 1.9 mm/s off, most of all where the measured one is near zero."}, "notes": ["Spin–orbit coupling is left out, which can move the gradients at and beside Au and Sn. In our tests it moved some heavy elements' by next to nothing, and Bi's in Bi₂Se₃ by over half.", "The line was fitted to shifts from −1.47 to +2.45 mm/s, so one outside that range may be further off."], "values": {"sites": {"Au1": {"isomer_shift_mm_per_s": null, "quadrupole_splitting_mm_per_s": 1.41, "Vzz_1e21_V_per_m2": 13.3, "asymmetry": 0, "Vzz_axis": "along c"}, "Au2": {"isomer_shift_mm_per_s": null, "quadrupole_splitting_mm_per_s": 1.34, "Vzz_1e21_V_per_m2": 12.6, "asymmetry": 0, "Vzz_axis": "along c"}, "Au3": {"isomer_shift_mm_per_s": null, "quadrupole_splitting_mm_per_s": -0.54, "Vzz_1e21_V_per_m2": -5.05, "asymmetry": 0, "Vzz_axis": "along c"}, "Au4": {"isomer_shift_mm_per_s": null, "quadrupole_splitting_mm_per_s": -2.94, "Vzz_1e21_V_per_m2": -27.7, "asymmetry": 0.09, "Vzz_axis": "along c (towards a neighbouring Au)"}, "Au5": {"isomer_shift_mm_per_s": null, "quadrupole_splitting_mm_per_s": -3.52, "Vzz_1e21_V_per_m2": -33.1, "asymmetry": 0.06, "Vzz_axis": "along c (towards a neighbouring Au)"}}}, "structure": {"cell": {"a": 4.049, "c": 13.296}, "sites": [["Ca", "2g", 0, 0.5, 0.2424], ["Au", "1a", 0, 0, 0], ["Au", "1b", 0.5, 0.5, 0], ["Au", "1c", 0.5, 0.5, 0.5], ["Au", "2g", 0, 0.5, 0.6527], ["Au", "2g", 0, 0.5, 0.8521], ["Sn", "1d", 0, 0, 0.5]], "relaxed_in": "r²SCAN", "starting_structure": "a calculated one from the Alexandria database"}, "ground_state": {"method": "r²SCAN", "program": "dft", "energy_above_hull_meV_per_atom": 45, "magnetic_order": "none"}, "notes_on_the_results": {"notes": ["The parameters are for atoms at rest. Velocities are for the γ ray of 77.3 keV. The splitting has the sign of eQVzz, for the ground level's tabulated quadrupole moment Q of +547 mb (Stone, IAEA, INDC(NDS)-0833, 2021). A site's number counts its element's sites in the structure's order.", "At Au1 the isomer shift comes out as +1.09 mm/s.", "At Au2 the isomer shift comes out as +1.06 mm/s.", "At Au3 the isomer shift comes out as +2.49 mm/s.", "At Au4 the isomer shift comes out as +3.54 mm/s.", "At Au5 the isomer shift comes out as +3.90 mm/s.", "By Löwdin's projections in the DFT code, Au1's d orbitals hold 9.76 electrons, and dxy + dx²−y² − (dxz + dyz)/2 − dz² is −0.02, with z along the axis of Vzz; Au4's d orbitals hold 9.70 electrons, and dxy + dx²−y² − (dxz + dyz)/2 − dz² is +0.04, with z along the axis of Vzz; Au5's d orbitals hold 9.73 electrons, and dxy + dx²−y² − (dxz + dyz)/2 − dz² is +0.04, with z along the axis of Vzz. These counts move charge from anions to cations, so they compare only between sites with like neighbours, and to about 0.03 electron. A positive imbalance makes Vzz more positive, but uneven p orbitals, which aren't counted, often outweigh it.", "The isomer shift is against a source in Pt, from the density at the nucleus by a straight line that is fitted to the measured shifts of 12 sites. It misses those by nearly a fifth of their range, so the shift isn't given as a value."]}, "run_times": {"this_property": ["r²SCAN single point with electric field gradients (10 atoms, 1,800 k-points): 1.7 min on 4 vCPUs (Intel Xeon).", "r²SCAN single point with electric field gradients on a coarser k-mesh as a check (10 atoms, 864 k-points): 2.1 min on 4 vCPUs (Intel Xeon).", "r²SCAN single point (10 atoms, 392 k-points): 30 s on 4 vCPUs (AMD EPYC).", "Together these used 17 vCPU-minutes."]}}